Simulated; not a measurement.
{"formula": "C10H10F2N6O6", "space_group": "P2_1/c", "property": "electric field gradients and quadrupole couplings", "method": {"name": "r²SCAN+rVV10", "program": "dft", "known_error": "In our tests on 74 crystals, 83 quadrupole couplings of various elements lay typically 10% from the measured ones, and within 25% four times in five, though small ones can be far off."}, "notes": ["The gradients are for atoms at rest. Vzz is the tensor's principal value of largest size. A coupling is the size of eQVzz/h, for the isotope's tabulated quadrupole moment Q (Stone, IAEA, INDC(NDS)-0833, 2021). A site's number counts its element's sites in the structure's order.", "Our tests had no ²H, and no ¹⁴N in a molecule. Where water or a CH₃, NH₃ or NH₄ group turns, a measured coupling is an average, and can be far smaller.", "The remaining notes are on the crystal's structure and ground state.", "In a crystal of molecules, the gap in r²SCAN+rVV10 was typically 35 to 45% narrower than by G₀W₀ in our tests."], "caution": "Some of these results are doubtful; see the notes after them.", "structure": {"cell": {"a": 5.187, "b": 15.145, "c": 7.717, "beta": 93.9}, "sites": [["C", "4e", 0.0472, 0.2432, 0.2486], ["C", "4e", 0.1796, 0.1071, 0.6842], ["C", "4e", 0.3884, 0.1431, 0.5992], ["C", "4e", 0.3902, 0.5184, 0.5537], ["C", "4e", 0.4205, 0.2311, 0.588], ["H", "4e", 0.0179, 0.0021, 0.237], ["H", "4e", 0.1283, 0.6411, 0.6714], ["H", "4e", 0.2602, 0.5212, 0.1471], ["H", "4e", 0.2746, 0.1455, 0.1455], ["H", "4e", 0.4237, 0.7387, 0.477], ["O", "4e", 0.1005, 0.694, 0.1807], ["O", "4e", 0.2631, 0.0373, 0.1345], ["O", "4e", 0.3567, 0.6001, 0.5542], ["N", "4e", 0.0214, 0.1658, 0.756], ["N", "4e", 0.1382, 0.022, 0.698], ["N", "4e", 0.2507, 0.2138, 0.1589], ["F", "4e", 0.4437, 0.5859, 0.964]], "relaxed_in": "r²SCAN+rVV10", "starting_structure": "a measured one from the Crystallography Open Database"}, "values": {"sites": {"C1": {"Vzz_1e21_V_per_m2": 2.0, "asymmetry": 1.0}, "C2": {"Vzz_1e21_V_per_m2": 2.73, "asymmetry": 0.79}, "C3": {"Vzz_1e21_V_per_m2": 4.81, "asymmetry": 0.12}, "C4": {"Vzz_1e21_V_per_m2": 3.75, "asymmetry": 0.3}, "C5": {"Vzz_1e21_V_per_m2": -3.31, "asymmetry": 0.77}, "H1": {"Vzz_1e21_V_per_m2": 2.18, "asymmetry": 0.24, "isotope": "2H", "quadrupole_coupling_size_MHz": 0.151, "highest_NQR_line_MHz": 0.122}, "H2": {"Vzz_1e21_V_per_m2": 1.94, "asymmetry": 0.27, "isotope": "2H", "quadrupole_coupling_size_MHz": 0.134, "highest_NQR_line_MHz": 0.11}, "H3": {"Vzz_1e21_V_per_m2": 3.61, "asymmetry": 0.13, "isotope": "2H", "quadrupole_coupling_size_MHz": 0.25, "highest_NQR_line_MHz": 0.196}, "H4": {"Vzz_1e21_V_per_m2": 2.18, "asymmetry": 0.21, "isotope": "2H", "quadrupole_coupling_size_MHz": 0.15, "highest_NQR_line_MHz": 0.121}, "H5": {"Vzz_1e21_V_per_m2": 2.73, "asymmetry": 0.03, "isotope": "2H", "quadrupole_coupling_size_MHz": 0.189, "highest_NQR_line_MHz": 0.143}, "O1": {"Vzz_1e21_V_per_m2": -13.5, "asymmetry": 0.5, "isotope": "17O", "quadrupole_coupling_size_MHz": 8.35, "highest_NQR_line_MHz": 2.4}, "O2": {"Vzz_1e21_V_per_m2": -11.7, "asymmetry": 0.68, "isotope": "17O", "quadrupole_coupling_size_MHz": 7.22, "highest_NQR_line_MHz": 2.01}, "O3": {"Vzz_1e21_V_per_m2": -12.6, "asymmetry": 0.45, "isotope": "17O", "quadrupole_coupling_size_MHz": 7.82, "highest_NQR_line_MHz": 2.26}, "N1": {"Vzz_1e21_V_per_m2": -5.63, "asymmetry": 0.81, "Vzz_axis": "at 90° to the line to its nearest atom, an H", "isotope": "14N", "quadrupole_coupling_size_MHz": 2.78, "highest_NQR_line_MHz": 2.65}, "N2": {"Vzz_1e21_V_per_m2": -5.44, "asymmetry": 0.73, "Vzz_axis": "at 90° to the line to its nearest atom, an H", "isotope": "14N", "quadrupole_coupling_size_MHz": 2.69, "highest_NQR_line_MHz": 2.51}, "N3": {"Vzz_1e21_V_per_m2": -5.07, "asymmetry": 0.9, "Vzz_axis": "at 89° to the line to its nearest atom, an H", "isotope": "14N", "quadrupole_coupling_size_MHz": 2.51, "highest_NQR_line_MHz": 2.45}, "F": {"Vzz_1e21_V_per_m2": 28.9, "asymmetry": 0.09}}}, "ground_state": {"method": "r²SCAN+rVV10", "program": "dft", "energy_above_hull_meV_per_atom": 161, "magnetic_order": "none"}, "notes_on_the_results": {"notes": ["By Löwdin's projections, N1's p orbital along the axis of Vzz holds 1.53 electrons, and the two across it 1.25 each on average; N2's p orbital along the axis of Vzz holds 1.57 electrons, and the two across it 1.30 each on average; N3's p orbital along the axis of Vzz holds 1.51 electrons, and the two across it 1.25 each on average. These counts move charge from anions to cations, so they compare only between sites with like neighbours, and to about 0.03 electron. In our tests such counts followed large changes of a gradient, but not always those of about 10%.", "Where the asymmetry is near 1, Vzz's sign and axis say little."]}, "run_times": {"this_property": ["r²SCAN+rVV10 single point with electric field gradients (68 atoms, 64 k-points): 26 s on 16 vCPUs (Intel Xeon).", "r²SCAN+rVV10 single point (68 atoms, 64 k-points): 31 s on 16 vCPUs (AMD EPYC).", "Together these used 15 vCPU-minutes."]}}